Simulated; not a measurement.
{"formula": "Cs2NaYAt6", "space_group": "Fm-3m", "property": "band gap", "method": {"name": "HSE06, without phonons or spin–orbit coupling, but for the values that name the coupling", "program": "dft", "known_error": "We have no test against measurement on compounds of At, and in our tests on ten ionic halides to which it gave 4 to 6 eV, HSE06 was 1.1 to 2.6 eV narrower than the measured band gap."}, "notes": ["The change that spin–orbit coupling makes to the gap is from HSE06 made self-consistent with it.", "The remaining notes are on the crystal's structure and ground state.", "Nearly all the compounds of At from which the hull is built are copies of like elements' compounds, so a missing competing phase is likelier than usual.", "Spin–orbit coupling, left out unless a result names it, is strong in At. In our r²SCAN tests it raised four astatides' formation energies by 0.2 eV per At atom, lowered KAtF₄'s by as much, and narrowed the astatides' gaps by up to 0.9 eV."], "structure": {"cell": {"a": 12.436}, "sites": [["Cs", "8c", 0.25, 0.25, 0.25], ["Na", "4a", 0, 0, 0], ["Y", "4b", 0.5, 0.5, 0.5], ["At", "24e", 0.2522, 0, 0]], "relaxed_in": "r²SCAN+rVV10", "starting_structure": "a guess, made by putting other elements into another crystal's structure, with its cell estimated from like compounds, by learned potentials and a fit to DFT's volumes"}, "values": {"band_gap_eV": 3.62, "gap_type": "direct", "valence_top_at": "Γ", "conduction_bottom_at": "Γ", "least_direct_gap_eV": 3.62, "band_gap_with_spin_orbit_eV": 2.94, "least_direct_gap_with_spin_orbit_eV": 2.94}, "ground_state": {"method": "r²SCAN+rVV10", "program": "dft", "energy_above_hull_meV_per_atom": 24, "band_gap_eV": 3.12, "band_gap_with_spin_orbit_eV": 2.52, "magnetic_order": "none"}, "run_times": {"this_property": ["HSE06 single point with band energies (10 atoms, 16 k-points, bands at 2 k-points): 59 s on 16 vCPUs (Intel Xeon).", "HSE06 single point (10 atoms, 2×2×2 k-mesh): 16 s on 16 vCPUs (Intel Xeon).", "HSE06+SOC single point (10 atoms, 2×2×2 k-mesh): 5.2 min on 16 vCPUs (Intel Xeon).", "Together these used 1.7 vCPU-hours."]}}